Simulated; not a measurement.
{"formula": "LiTlSiF6", "space_group": "P312", "property": "electric field gradients and quadrupole couplings", "method": {"name": "r²SCAN", "program": "dft", "known_error": "In our tests on 74 crystals, 83 quadrupole couplings of various elements lay typically 10% from the measured ones, and within 25% four times in five, though small ones can be far off."}, "notes": ["The gradients are for atoms at rest. Vzz is the tensor's principal value of largest size. A coupling is the size of eQVzz/h, for the isotope's tabulated quadrupole moment Q (Stone, IAEA, INDC(NDS)-0833, 2021).", "Spin–orbit coupling is left out, which can move the gradients at and beside Tl. In our tests it moved some heavy elements' by next to nothing, and Bi's in Bi₂Se₃ by over half.", "We haven't compared a gradient at Tl with measurement, so the known error doesn't cover it.", "The remaining notes are on the crystal's structure and ground state.", "Without spin–orbit coupling, the gap in r²SCAN of a halide of Tl or Pb is typically about 10% too narrow.", "With spin–orbit coupling a gap in r²SCAN is usually too narrow, so it needn't be nearer the real one than the gap without."], "values": {"sites": {"Li": {"Vzz_1e21_V_per_m2": 0.038, "asymmetry": 0.0, "Vzz_axis": "along c", "isotope": "7Li", "quadrupole_coupling_size_MHz": 0.037, "highest_NQR_line_MHz": 0.019}, "Tl": {"Vzz_1e21_V_per_m2": -9.94, "asymmetry": 0.0}, "Si": {"Vzz_1e21_V_per_m2": 0.075, "asymmetry": 0.0}, "F": {"Vzz_1e21_V_per_m2": 11.5, "asymmetry": 0.17}}}, "structure": {"cell": {"a": 5.007, "c": 6.041}, "sites": [["Li", "1a", 0, 0, 0], ["Tl", "1d", "1/3", "2/3", 0.5], ["Si", "1e", "2/3", "1/3", 0], ["F", "6l", 0.3805, 0.0649, 0.8387]], "relaxed_in": "r²SCAN", "starting_structure": "a calculated one from the Alexandria database"}, "ground_state": {"method": "r²SCAN", "program": "dft", "energy_above_hull_meV_per_atom": 19, "magnetic_order": "none"}, "run_times": {"this_property": ["r²SCAN single point with electric field gradients (9 atoms, 294 k-points): 12 s on 4 vCPUs (Intel Xeon)."]}}